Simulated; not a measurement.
{"formula": "K2Pb2Se2S", "space_group": "C2/m", "property": "band gap", "method": {"name": "HSE06, without phonons or spin–orbit coupling, but for the values that name the coupling", "program": "dft", "known_error": "In our tests on 56 compounds of Tl, Pb or Bi, HSE06 without spin–orbit coupling missed the measured gap by 0.5 eV on average, and was usually too wide."}, "notes": ["HSE06's band edges were sought on its k-mesh, at points where the ground state's bands lie at or near their edges, and where its own levels pointed to a narrower gap. So a place that symmetry doesn't fix is usually taken from those bands, and is only rough.", "The change that spin–orbit coupling makes to the gap is from HSE06 made self-consistent with it.", "In our tests on 16 gaps under 4 eV, HSE06 with the coupling was 0.2 eV narrower than measured on average, and it can be 1 eV narrower in an ionic crystal.", "Coordinates of k are in the reciprocal axes of the conventional cell."], "values": {"band_gap_eV": 1.25, "gap_type": "indirect", "valence_top_at": "near k = (1, 0.11, 0)", "conduction_bottom_at": "zone-boundary point k = (0, 0, 0.5)", "least_direct_gap_eV": 1.59, "least_direct_gap_at": "near k = (0, 0.05, 0.5)", "band_gap_with_spin_orbit_eV": 0.96, "least_direct_gap_with_spin_orbit_eV": 1.3}, "structure": {"cell": {"a": 14.773, "b": 4.448, "c": 7.643, "beta": 113.79}, "sites": [["K", "4i", 0.4708, 0, 0.2566], ["Pb", "4i", 0.2017, 0, 0.2529], ["Se", "4i", 0.1498, 0, 0.5643], ["S", "2a", 0, 0, 0]], "relaxed_in": "r²SCAN+rVV10", "starting_structure": "a calculated one from the Alexandria database"}, "ground_state": {"method": "r²SCAN+rVV10", "program": "dft", "energy_above_hull_meV_per_atom": 113, "band_gap_eV": 0.88, "band_gap_with_spin_orbit_eV": 0.64, "magnetic_order": "none"}, "run_times": {"this_property": ["HSE06 single point with band energies, 2 runs (7 atoms): 4 s (16 k-points, bands at 4 k-points) and 18 s (72 k-points, bands at 7 k-points) on 16 vCPUs.", "HSE06+SOC single point with band energies (7 atoms, 16 k-points, bands at 4 k-points): 24 s on 16 vCPUs (AMD EPYC).", "Together these used 12 vCPU-minutes."]}}